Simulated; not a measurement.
{"formula": "BaLa2Ni4Ga2", "space_group": "C2/m", "property": "relaxed structure and formation energy", "method": {"name": "r²SCAN", "program": "dft", "known_error": "On alloys and other crystals with few anions or none in our tests, it missed measured formation enthalpies by 0.05 eV per atom and volumes by 1.5% on average. Its competing phases and elements may have used any of our builds. Put on one zero, their energies agreed within 0.13 meV per atom in nine of ten, but about one magnetic run in fifty ended in another state."}, "notes": ["A learned potential took the relaxation's first steps, and DFT finished it. No distortion of lower symmetry was looked for, except any that an order of spins or orbitals brings, so the crystal may be unstable against one.", "The hull is built from a list of measured and predicted phases of these elements, in the same method. Most of those were relaxed by a learned potential and then loosely by DFT, which in a few left the potential's cell as it was.", "In our tests the cohesive energies of 22 transition metals missed by 0.4 eV per atom on average, and a compound carries its elements' errors in proportion.", "The states at the Fermi level are averaged over about 0.1 eV.", "A label such as Ni1 counts that element's sites, in the structure's order.", "Our list of phases has no other structure of this formula, so none was compared."], "values": {"formation_energy_eV_per_atom": -0.386, "energy_above_hull_meV_per_atom": 68, "cohesive_energy_eV_per_atom": 4.19, "band_gap_eV": 0.0, "states_at_fermi_level_per_eV_per_atom": 0.69, "unenhanced_sommerfeld_coefficient_mJ_per_K2_per_mol_of_atoms": 1.62, "density_g_per_cm3": 7.11, "volume_Å3_per_atom": 20.47, "magnetic_order": "none", "dimensions_of_bonding": 3, "is_polar": false, "nearest_neighbours_Å": {"Ni–Ga": 2.4, "La–Ni": 2.94, "Ba–Ni": 2.99}, "neighbours": {"Ba": "8 Ni (2 at 2.99, 2 at 3.32 and 4 at 3.41 Å), 6 Ga (4 at 3.57 and 2 at 3.61 Å) and 4 La at 3.81 Å", "La": "6 Ni at 2.94 to 3.17 Å, 4 Ga (1 at 3.18, 1 at 3.36 and 2 at 3.48 Å), 3 La (1 at 3.44 and 2 at 3.78 Å) and 2 Ba at 3.81 Å", "Ni1": "2 Ga at 2.54 Å, 2 Ni at 2.58 and 2.71 Å, 5 La (2 at 2.94, 2 at 3.13 and 1 at 3.17 Å) and 1 Ba at 3.32 Å", "Ni2": "3 Ga (2 at 2.40 and 1 at 2.47 Å), 3 Ni (1 at 2.58 and 2 at 2.59 Å), 1 La at 2.97 Å and 3 Ba (1 at 2.99 and 2 at 3.41 Å)", "Ga": "5 Ni (2 at 2.40, 1 at 2.47 and 2 at 2.54 Å), 4 La (1 at 3.18, 1 at 3.36 and 2 at 3.48 Å) and 3 Ba (2 at 3.57 and 1 at 3.61 Å)"}, "lowest_mixture_of_other_formulas": [{"formula": "LaNiGa", "space_group": "P2_1/c", "share_of_atoms": 0.444, "formation_energy_eV_per_atom": -0.615, "structure_is_from": "the Materials Project"}, {"formula": "LaNi4Ga", "space_group": "Cmmm", "share_of_atoms": 0.444, "formation_energy_eV_per_atom": -0.408, "structure_is_by_analogy": true}, {"formula": "Ba", "share_of_atoms": 0.111}], "energy_above_that_mixture_meV_per_atom": 68}, "structure": {"cell": {"a": 10.978, "b": 4.209, "c": 8.098, "beta": 100}, "sites": [["Ba", "2a", 0, 0, 0], ["La", "4i", 0.3813, 0, 0.6135], ["Ni", "4i", 0.0949, 0, 0.6321], ["Ni", "4i", 0.2526, 0, 0.908], ["Ga", "4i", 0.317, 0, 0.2155]], "relaxed_in": "r²SCAN", "before_relaxation": {"source": "a calculated one from the Open Quantum Materials Database", "space_group": "C2/m", "cell": {"a": 10.737, "b": 4.205, "c": 8.248, "beta": 99.79}, "sites": [["Ba", "2a", 0, 0, 0], ["La", "4i", 0.3785, 0, 0.6165], ["Ni", "4i", 0.0895, 0, 0.6291], ["Ni", "4i", 0.2555, 0, 0.9098], ["Ga", "4i", 0.3186, 0, 0.22]]}}, "notes_on_the_results": {"notes": ["The formation energy is relative to bcc Ba, double hcp La, ferromagnetic fcc Ni and α-Ga.", "No lower state came from starting with parallel or opposed spins."]}, "run_times": {"relaxation_and_ground_state": ["The learned potential PET-OMat, first guess at the structure, which DFT may not use (9 atoms): 8 s on 4 vCPUs (AMD EPYC).", "r²SCAN single point, 4 runs (9 atoms): from 17 s (200 k-points, light settings) to 21 s (60 k-points, spin-polarised) on 4 vCPUs (Intel Xeon), summing to 73 s.", "r²SCAN single point, 9 runs: from 9 s (9 atoms, 200 k-points, spin-polarised, light settings) to 24 s (18 atoms, 120 k-points, spin-polarised, light settings) on 16 vCPUs, summing to 2.0 min.", "r²SCAN relaxation (9 atoms, 200 k-points, 6 steps): 11 s on 16 vCPUs (AMD EPYC).", "r²SCAN single point with band energies (9 atoms, 240 k-points, bands at 353 k-points): 37 s on 16 vCPUs (AMD EPYC).", "Together these used 50 vCPU-minutes."]}}